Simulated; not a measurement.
{"formula": "Co6OF11", "space_group": "Amm2", "property": "band gap", "method": {"name": "HSE06, without phonons or spin–orbit coupling", "program": "dft", "known_error": "In our tests on 44 magnetic insulators of 3d metals, HSE06 missed the measured gap, mostly an edge of absorption, by 0.7 eV on average, and was usually too wide."}, "notes": ["Whether the gap is direct is left open, since the calculated cell is nearly 3 copies of a smaller one, whose bands it folds together.", "The remaining notes are on the crystal's structure and ground state.", "r²SCAN+U can choose the wrong magnetic order, or give one to a crystal that really has none."], "structure": {"cell": {"a": 3.162, "b": 6.656, "c": 19.608}, "sites": [["Co", "2a", 0, 0, 0], ["Co", "2a", 0, 0, 0.3223], ["Co", "2a", 0, 0, 0.6607], ["Co", "2b", 0.5, 0, 0.151], ["Co", "2b", 0.5, 0, 0.491], ["Co", "2b", 0.5, 0, 0.8297], ["O", "2a", 0, 0, 0.0882], ["F", "2a", 0, 0, 0.2206], ["F", "2a", 0, 0, 0.4255], ["F", "2a", 0, 0, 0.5569], ["F", "2a", 0, 0, 0.764], ["F", "2a", 0, 0, 0.8979], ["F", "4e", 0.5, 0.195, 0.6601], ["F", "4e", 0.5, 0.1944, 0.9885], ["F", "4e", 0.5, 0.1973, 0.3258]], "relaxed_in": "r²SCAN+U (U = 2.3 eV on Co)", "starting_structure": "a calculated one from the Materials Project"}, "values": {"band_gap_eV": 2.16, "gap_type": null, "least_direct_gap_eV": null, "sizes_of_the_largest_moments_within_atomic_spheres_μB": {"Co": 2.83, "O": 0.39}}, "ground_state": {"method": "r²SCAN+U", "program": "dft", "energy_above_hull_meV_per_atom": 23, "band_gap_eV": 1.04, "magnetic_order": "ferrimagnetic"}, "run_times": {"this_property": ["HSE06 single point with band energies (18 atoms, 56 k-points, bands at 5 k-points, spin-polarised): 94 s on 16 vCPUs (Intel Xeon)."]}}